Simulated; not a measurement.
{"formula": "LaPuO2I2", "space_group": "P4mm", "property": "band gap", "method": {"name": "HSE06, without phonons or spin–orbit coupling", "program": "dft", "known_error": "We have no test on such magnets, and in our tests on four magnetic dioxides of actinides HSE06 missed the measured gap by 0.3 eV on average."}, "notes": ["Whether the gap is direct is judged in the zone of the magnetic cell, which is 4 times as large as the crystal's primitive cell and folds its bands.", "Spin–orbit coupling, which is left out, splits a partly filled f shell, and may change this gap markedly.", "The remaining notes are on the crystal's structure and ground state.", "A partly filled 5f shell has several states in r²SCAN, and a calculation can end in one that is up to 0.1 eV per atom above the lowest, with another gap and another ranking of the magnetic orders.", "r²SCAN puts the filled 5f levels of plutonium too high and the empty ones too low, so the real gap may be much wider than r²SCAN's, as it was by 1.5 to 2 eV in our tests of three dioxides.", "r²SCAN+rVV10 can choose the wrong magnetic order, or give one to a crystal that really has none."], "caution": "The crystal's structure or ground state is in some doubt; see the notes after the results.", "structure": {"cell": {"a": 4.086, "c": 9.183}, "sites": [["La", "1a", 0, 0, 0], ["Pu", "1b", 0.5, 0.5, 0.2591], ["O", "2c", 0.5, 0, 0.1331], ["I", "1a", 0, 0, 0.4588], ["I", "1b", 0.5, 0.5, 0.7943]], "relaxed_in": "r²SCAN+rVV10", "starting_structure": "a calculated one from the Open Quantum Materials Database"}, "values": {"band_gap_eV": 2.96, "gap_type": "direct", "least_direct_gap_eV": 2.96, "band_gap_with_spin_orbit_eV": null}, "ground_state": {"method": "r²SCAN+rVV10", "program": "dft", "energy_above_hull_meV_per_atom": 7, "band_gap_eV": 0.48, "band_gap_with_spin_orbit_eV": 0.45, "magnetic_order": "antiferromagnetic"}, "notes_on_the_results": {"notes": ["HSE06 with spin–orbit coupling isn't set up here for magnets. The change that the coupling makes in r²SCAN+rVV10 would leave a gap of 2.93 eV, but what it does to this partly filled shell there needn't hold in HSE06.", "The remaining notes are on the crystal's structure and ground state.", "The ground state's moments on plutonium are the spins alone, without the orbital moments that spin–orbit coupling brings. The real moments on plutonium, and their order, may be quite different, or they may vanish.", "In its magnetic order, a distortion shifts atoms by up to 0.02 Å, which is averaged out in the structure that is given.", "The ground state's band edges weren't searched for again with spin–orbit coupling, so its gap with that may be too wide."]}, "run_times": {"this_property": ["HSE06 single point with band energies, 2 runs (24 atoms, 18 k-points, bands at 7 k-points, spin-polarised): 45 to 56 min each on 32 vCPUs.", "PBEsol+U single point, 2 runs (24 atoms, 4 k-points, spin-polarised): 20 s to 5.6 min each on 4 vCPUs.", "PBEsol+U search for the lowest filling of the orbitals (24 atoms, 4 k-points, spin-polarised, light settings): 7.0 min on 4 vCPUs (Intel Xeon).", "Together these used 55 vCPU-hours."]}}